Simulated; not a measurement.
{"material": "amorphous SiO₂/largely crystalline HfO₂ with an oxide layer of 50% Nb and 50% Zr, at 10.9×10¹⁴ cations/cm²", "family": "thinner and thicker dipole layers between amorphous silica and largely crystalline hafnia", "design": {"dopant": "Zr", "codopant": "Nb", "share": 50, "cations": 12}, "added_cations_1e14_per_cm2": {"Nb": 5.44, "Zr": 5.44}, "method": "Learned potentials made this structure. NEP89 quenched the two films, and PET-MAD relaxed them, and then, with every mass set to 25 u, melted the middle of the stack at 5000 K, held it at 3200 K for 4.5 ps, cooled it to 1400 K in 9 ps and then to 100 K, and relaxed it. r²SCAN at 500 eV (PAW, Γ point, dipole correction) then relaxed it for up to 12 steps, towards 0.12 eV/Å. Atoms tagged 0 stayed where the potentials put them, and those tagged 2 moved as one body. The undoped stacks' and crystalline oxides' values were calculated beforehand in the DFT code, with the same PAW files. A threshold shift is the vacuum step of a blank, which is the same stack with a layer of HfO₂, less this stack's. The blank's layer has as many cations as this one. What HSE06 adds to the blank is taken from a blank with eight. No cell was tested for whether bonds still join the silica to the hafnia.", "check_against_measurements": "At this dose the method failed its check. With La, Al and Y, mean shifts from the blank were 0.37 V off, where predicting no shift gives 0.29, though the three came out in the measured order. From the stack with no layer, which wasn't the check's zero, they were 0.20 V off. The measured values were interpolated or scaled from other doses, and the other elements and quantities are unchecked at this one. No measured shift was compared for Nb. No measured shift was compared for Zr.", "limits": "There is no silicon channel, gate metal or fixed charge, and the layer was put at the interface by hand. The potentials have no explicit long-range electrostatics. PET-MAD's energies favour large dipoles more than r²SCAN's do, so it probably exaggerates differences between layers. The slab's free faces can set its gap. The melt's height is fixed by an assumed volume for each oxide, which the added thickness mostly repeats.", "note": "This is one small glass. Its step scatters from glass to glass by 0.6 to 1.2 V, depending on the layer, so only the mean of many is a prediction. A state's shares are as the DFT code divides it among the atoms, and another division would give other shares.", "zero_of_the_shifts": "The blank only adds HfO₂ to HfO₂, which should shift nothing, yet its vacuum step lies 0.41 ± 0.05 V from that of the stack with no layer, for an unknown cause. So the zero of these shifts is unsure by about that much, and those from the blank were mostly more negative than the measured ones. This layer's mean shift is negative from the blank and positive from the stack with no layer, so the calculation doesn't show which way it moves a threshold.", "threshold_shift_of_all_cells_V": {"mean": -0.252, "standard_error": 0.07, "cells": 127, "mean_from_the_stack_with_no_layer": 0.148}, "r2SCAN": {"vacuum_step_hafnia_less_silica_eV": -1.677, "slab_gap_eV": 3.152, "highest_filled_state_shares": {"Si": 0.0, "O": 0.94, "Hf": 0.06, "Nb": 0.0, "Zr": 0.0}, "lowest_empty_state_shares": {"Si": 0.0, "O": 0.31, "Hf": 0.07, "Nb": 0.61, "Zr": 0.02}, "threshold_shift_V": 0.093, "largest_force_left_eV_per_angstrom": 0.086, "dopants": {"Nb": {"effective_coordination_number": 4.57, "oxygen_bond_angstrom": 1.914, "share_of_its_oxygens_on_Si": 0.19, "share_of_its_oxygens_on_Hf": 0.52}, "Zr": {"effective_coordination_number": 5.05, "oxygen_bond_angstrom": 2.061, "share_of_its_oxygens_on_Si": 0.21, "share_of_its_oxygens_on_Hf": 0.38}}, "Si_O_Si_bridges": 43, "oxygens_on_one_Si": 10, "O_O_bonds": 0}, "structure_from_the_learned_potentials": {"cell_angstrom": [10.5, 10.5, 31.0], "elements": "Si Si O O O O O Si O O Si O O O Si O O O Si O O Si Si O O O O Si O O O O Si O Si O Si O Si O O O O O Si O Si Si Si O O Si Si O O O O O O Si O O O O O Si O Si Si O Si O O O O Hf O Hf Hf Hf O O O O O O Hf Hf Hf O O O Hf Hf Hf O O O O O Hf O O O O Hf Hf O O Hf O Hf O O O Hf Hf O O O Hf Hf O O Hf O Hf Hf O Hf O Hf O O O O O O O O O O O O O O O Nb O O O Zr O O O O O O O O Nb Zr O O O O O O O O O Zr O O Nb O Nb O Nb Zr Nb Zr Zr", "tags": "000111010100000011001001000110110001111011011111100000000101101100010110222122122112112112122112112122221111222212121212121111222122111111112222111111111111111111111111111111111111111", "positions_angstrom": [[7.484, 8.54, 6.29], [7.099, 0.85, 6.279], [1.597, 6.34, 5.948], [4.946, 9.625, 11.746], [2.339, 6.924, 12.893], [6.512, 1.249, 12.105], [4.735, 9.194, 8.957], [10.494, 1.394, 12.453], [6.748, 2.186, 5.413], [9.995, 2.582, 11.47], [2.865, 2.581, 6.416], [6.34, 3.605, 7.523], [8.898, 7.745, 6.337], [1.711, 3.65, 5.979], [1.023, 4.974, 6.59], [5.766, 0.5, 7.179], [10.47, 5.51, 12.956], [4.592, 6.748, 11.074], [5.43, 6.338, 6.054], [4.28, 2.982, 5.775], [3.614, 2.403, 10.918], [6.027, 9.98, 8.429], [9.657, 0.68, 8.109], [9.816, 4.605, 9.754], [5.428, 6.012, 7.669], [2.886, 7.628, 7.905], [1.308, 4.886, 8.192], [1.451, 5.752, 12.25], [2.046, 8.943, 10.128], [9.919, 5.189, 6.398], [6.535, 0.238, 9.748], [8.352, 6.787, 12.054], [6.574, 5.019, 8.306], [10.076, 2.051, 8.904], [5.82, 3.424, 5.982], [1.511, 3.214, 10.025], [6.333, 10.321, 11.329], [2.293, 4.332, 12.381], [8.823, 5.559, 13.017], [6.456, 7.503, 5.624], [3.798, 4.598, 9.642], [10.137, 8.502, 11.366], [7.07, 8.876, 7.839], [8.099, 5.809, 14.462], [4.922, 5.236, 10.67], [6.346, 4.972, 9.896], [8.728, 8.364, 12.188], [3.619, 3.366, 12.269], [0.515, 9.553, 10.494], [3.097, 2.569, 8.015], [2.08, 8.963, 5.819], [1.762, 10.338, 6.65], [2.645, 7.499, 6.3], [8.332, 1.097, 7.299], [2.472, 10.2, 8.093], [7.482, 9.965, 5.479], [10.321, 6.966, 8.349], [0.746, 0.287, 11.559], [4.007, 6.961, 5.611], [0.439, 5.731, 9.302], [0.981, 1.899, 13.647], [2.395, 1.121, 5.895], [9.982, 10.054, 9.296], [1.222, 6.118, 10.646], [0.201, 0.15, 6.979], [9.241, 6.435, 7.227], [7.943, 5.784, 7.919], [10.43, 3.12, 10.015], [3.154, 8.936, 8.827], [9.117, 1.106, 13.264], [3.033, 3.164, 9.55], [5.884, 4.93, 5.326], [5.816, 4.153, 23.657], [5.818, 7.653, 23.65], [8.343, 0.66, 23.851], [5.507, 7.612, 21.583], [8.34, 7.658, 23.848], [4.559, 0.653, 25.234], [5.478, 0.851, 21.626], [9.809, 4.155, 25.246], [3.089, 7.65, 23.841], [9.404, 0.032, 16.428], [1.535, 0.187, 19.671], [0.568, 0.666, 23.653], [6.106, 5.532, 17.28], [9.683, 5.756, 21.667], [4.56, 4.151, 25.24], [2.962, 5.862, 20.287], [0.289, 0.426, 17.793], [5.849, 2.405, 25.614], [9.732, 9.608, 21.623], [0.565, 4.153, 23.663], [9.809, 7.656, 25.235], [5.501, 4.119, 21.603], [8.202, 2.422, 20.376], [3.41, 2.399, 25.669], [6.32, 6.993, 19.764], [9.477, 6.098, 18.484], [0.601, 9.408, 25.597], [1.18, 7.406, 19.805], [1.977, 9.404, 24.13], [0.567, 7.652, 23.653], [3.093, 0.656, 23.844], [3.41, 9.401, 25.655], [4.393, 5.826, 21.793], [0.469, 0.721, 21.437], [0.422, 4.056, 21.568], [9.437, 0.868, 19.659], [8.659, 5.911, 25.668], [9.812, 0.657, 25.238], [5.82, 0.663, 23.655], [1.973, 2.403, 24.143], [2.055, 0.926, 16.224], [5.849, 9.404, 25.602], [3.7, 7.748, 20.497], [7.225, 5.906, 24.14], [5.448, 0.393, 18.318], [8.341, 4.156, 23.86], [4.486, 2.468, 21.954], [3.411, 5.906, 25.666], [8.185, 5.814, 20.257], [7.228, 9.408, 24.138], [9.747, 9.084, 18.605], [6.924, 9.298, 21.795], [0.114, 7.651, 21.543], [4.206, 0.715, 19.907], [4.558, 7.65, 25.23], [1.973, 5.9, 24.142], [8.662, 9.407, 25.666], [8.239, 9.604, 20.121], [0.6, 5.908, 25.614], [7.225, 2.407, 24.145], [1.764, 9.416, 21.879], [9.859, 7.626, 16.26], [1.69, 5.857, 21.978], [1.483, 4.412, 19.784], [7.018, 2.453, 22.024], [8.79, 7.695, 20.507], [0.187, 2.465, 17.703], [1.628, 2.396, 21.984], [8.661, 2.406, 25.674], [5.849, 5.905, 25.606], [0.601, 2.403, 25.617], [3.09, 4.152, 23.857], [1.293, 5.949, 17.326], [3.662, 2.51, 13.68], [6.793, 7.894, 16.301], [3.223, 9.444, 16.143], [1.808, 3.983, 15.553], [6.74, 9.346, 18.526], [5.58, 7.51, 13.734], [4.092, 8.005, 12.602], [6.857, 0.848, 20.045], [9.414, 3.994, 19.826], [4.935, 4.31, 12.045], [1.5, 9.089, 17.232], [4.728, 0.048, 16.446], [7.589, 9.318, 11.578], [5.942, 2.367, 18.025], [7.007, 2.527, 14.703], [5.234, 4.084, 18.262], [5.493, 7.603, 17.979], [4.249, 4.153, 19.91], [3.872, 6.106, 18.366], [4.394, 9.599, 21.78], [3.938, 7.638, 16.354], [8.159, 4.133, 12.559], [9.648, 2.358, 21.755], [6.953, 5.91, 22.0], [8.842, 8.76, 13.768], [6.861, 4.102, 19.957], [0.254, 4.356, 18.233], [3.138, 9.304, 14.37], [3.789, 3.733, 17.175], [3.108, 9.596, 20.299], [4.494, 5.291, 14.992], [7.655, 2.371, 13.124], [4.068, 9.19, 18.513], [2.232, 2.336, 14.942], [6.241, 6.259, 15.083], [0.226, 7.59, 17.936], [3.18, 5.543, 16.402], [8.545, 8.91, 15.682]]}, "structure_after_r2SCAN": {"cell_angstrom": [10.5, 10.5, 31.0], "elements": "Si Si O O O O O Si O O Si O O O Si O O O Si O O Si Si O O O O Si O O O O Si O Si O Si O Si O O O O O Si O Si Si Si O O Si Si O O O O O O Si O O O O O Si O Si Si O Si O O O O Hf O Hf Hf Hf O O O O O O Hf Hf Hf O O O Hf Hf Hf O O O O O Hf O O O O Hf Hf O O Hf O Hf O O O Hf Hf O O O Hf Hf O O Hf O Hf Hf O Hf O Hf O O O O O O O O O O O O O O O Nb O O O Zr O O O O O O O O Nb Zr O O O O O O O O O Zr O O Nb O Nb O Nb Zr Nb Zr Zr", "tags": "000111010100000011001001000110110001111011011111100000000101101100010110222122122112112112122112112122221111222212121212121111222122111111112222111111111111111111111111111111111111111", "positions_angstrom": [[7.484, 8.54, 6.29], [7.099, 0.85, 6.279], [1.597, 6.34, 5.948], [5.055, 9.617, 11.672], [2.514, 6.857, 12.827], [6.638, 1.218, 12.091], [4.735, 9.194, 8.957], [10.586, 1.321, 12.504], [6.748, 2.186, 5.413], [10.095, 2.5, 11.499], [2.865, 2.581, 6.416], [6.34, 3.605, 7.523], [8.898, 7.745, 6.337], [1.711, 3.65, 5.979], [1.023, 4.974, 6.59], [5.766, 0.5, 7.179], [10.639, 5.437, 12.784], [4.662, 6.695, 10.931], [5.43, 6.338, 6.054], [4.28, 2.982, 5.775], [3.684, 2.325, 10.864], [6.027, 9.98, 8.429], [9.657, 0.68, 8.109], [9.883, 4.597, 9.826], [5.428, 6.012, 7.669], [2.886, 7.628, 7.905], [1.308, 4.886, 8.192], [1.631, 5.708, 12.151], [2.096, 8.94, 10.128], [9.919, 5.189, 6.398], [6.593, 0.246, 9.717], [8.456, 6.705, 11.856], [6.574, 5.019, 8.306], [10.076, 2.051, 8.904], [5.82, 3.424, 5.982], [1.557, 3.167, 10.03], [6.448, 10.311, 11.292], [2.433, 4.266, 12.344], [9.01, 5.492, 12.795], [6.456, 7.503, 5.624], [3.849, 4.542, 9.608], [10.22, 8.385, 11.204], [7.07, 8.876, 7.839], [8.433, 5.761, 14.282], [4.986, 5.172, 10.61], [6.422, 4.921, 9.887], [8.827, 8.276, 12.029], [3.742, 3.293, 12.203], [0.565, 9.53, 10.454], [3.097, 2.569, 8.015], [2.08, 8.963, 5.819], [1.762, 10.338, 6.65], [2.645, 7.499, 6.3], [8.332, 1.097, 7.299], [2.472, 10.2, 8.093], [7.482, 9.965, 5.479], [10.321, 6.966, 8.349], [0.778, 0.186, 11.604], [4.007, 6.961, 5.611], [0.469, 5.735, 9.3], [1.145, 1.776, 13.672], [2.395, 1.121, 5.895], [10.016, 10.071, 9.298], [1.383, 6.101, 10.564], [0.201, 0.15, 6.979], [9.241, 6.435, 7.227], [7.943, 5.784, 7.919], [10.479, 3.09, 10.034], [3.154, 8.936, 8.827], [9.221, 1.091, 13.346], [3.071, 3.122, 9.539], [5.884, 4.93, 5.326], [6.599, 3.824, 23.284], [6.601, 7.325, 23.278], [9.127, 0.331, 23.478], [6.262, 7.276, 21.228], [9.124, 7.329, 23.475], [5.342, 0.325, 24.861], [6.225, 0.522, 21.269], [10.592, 3.827, 24.873], [3.872, 7.322, 23.468], [9.968, -0.222, 16.185], [2.25, -0.137, 19.344], [1.352, 0.338, 23.28], [6.649, 5.255, 16.879], [10.434, 5.426, 21.305], [5.344, 3.823, 24.867], [3.696, 5.543, 19.954], [0.88, 0.125, 17.525], [6.632, 2.077, 25.241], [10.48, 9.289, 21.277], [1.348, 3.825, 23.29], [10.593, 7.328, 24.862], [6.257, 3.799, 21.231], [8.944, 2.123, 20.01], [4.193, 2.071, 25.296], [7.069, 6.631, 19.412], [10.153, 5.774, 18.111], [1.384, 9.08, 25.224], [1.898, 7.178, 19.485], [2.761, 9.076, 23.757], [1.35, 7.324, 23.28], [3.876, 0.328, 23.471], [4.194, 9.073, 25.282], [5.142, 5.515, 21.448], [1.198, 0.42, 21.095], [1.176, 3.737, 21.171], [10.167, 0.547, 19.353], [9.443, 5.583, 25.295], [10.596, 0.329, 24.865], [6.603, 0.335, 23.282], [2.757, 2.075, 23.77], [2.603, 0.65, 16.047], [6.632, 9.076, 25.229], [4.522, 7.423, 20.042], [8.009, 5.577, 23.767], [6.116, 0.111, 17.975], [9.124, 3.828, 23.487], [5.25, 2.146, 21.594], [4.194, 5.578, 25.293], [8.935, 5.484, 19.897], [8.011, 9.08, 23.765], [10.334, 8.783, 18.276], [7.669, 8.987, 21.464], [0.828, 7.334, 21.193], [4.91, 0.383, 19.584], [5.341, 7.322, 24.857], [2.756, 5.572, 23.769], [9.445, 9.078, 25.293], [8.956, 9.29, 19.804], [1.383, 5.58, 25.241], [8.008, 2.079, 23.772], [2.537, 9.095, 21.538], [10.493, 7.378, 15.913], [2.444, 5.518, 21.612], [2.202, 4.145, 19.357], [7.78, 2.149, 21.656], [9.502, 7.371, 20.184], [0.742, 2.138, 17.388], [2.386, 2.08, 21.594], [9.445, 2.078, 25.301], [6.632, 5.576, 25.233], [1.384, 2.075, 25.244], [3.873, 3.824, 23.484], [1.981, 5.811, 17.049], [3.831, 2.396, 13.588], [7.298, 7.687, 16.071], [3.834, 9.159, 15.952], [2.132, 3.743, 15.694], [7.357, 9.04, 18.26], [5.894, 7.44, 13.434], [4.28, 7.942, 12.472], [7.583, 0.561, 19.681], [10.169, 3.676, 19.469], [5.044, 4.234, 11.961], [2.114, 8.802, 16.952], [5.312, -0.172, 16.133], [7.697, 9.288, 11.505], [6.634, 2.063, 17.662], [7.138, 2.72, 14.575], [5.905, 3.768, 17.873], [6.104, 7.307, 17.737], [4.976, 3.847, 19.559], [4.516, 5.781, 18.038], [5.14, 9.251, 21.422], [4.611, 7.348, 16.027], [8.274, 4.109, 12.35], [10.395, 2.055, 21.398], [7.709, 5.575, 21.638], [9.088, 8.642, 13.59], [7.597, 3.787, 19.566], [0.953, 4.061, 17.795], [3.536, 9.096, 14.197], [4.447, 3.405, 16.81], [3.814, 9.264, 19.967], [4.883, 5.078, 14.599], [7.803, 2.384, 13.034], [4.665, 8.93, 18.108], [2.499, 2.119, 14.893], [6.547, 6.182, 14.762], [0.855, 7.306, 17.574], [3.769, 5.247, 16.149], [9.07, 8.644, 15.514]]}, "run_times": ["melt and quench of 2 cells with the learned potential PET-MAD, 64 runs (183 atoms): 2,606 to 5,944 s each on 4 vCPUs (AMD EPYC, Intel Xeon).", "r²SCAN relaxation, 127 runs (183 atoms): 111 to 763 s each on 16 vCPUs (AMD EPYC, Intel Xeon).", "HSE06 single point, 4 runs (183 atoms): 611 to 882 s each on 16 vCPUs (AMD EPYC, Intel Xeon)."]}